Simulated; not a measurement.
{"formula": "CeInTe2", "space_group": "R-3m", "property": "Bader charges", "method": {"name": "r²SCAN+rVV10, with Bader's analysis of the density", "program": "our DFT code", "known_error": "In our tests on over 100 crystals, our DFT code's and VASP's mean charges of an element differed by 0.01 e in the median, and by about 0.3 e at most, in perchlorates, where our DFT code's match a calculation with all the electrons."}, "notes": ["A Bader charge is not an oxidation state: in a salt it's usually smaller, and in an alloy it also counts how the atoms share the space.", "Our own script averages the atoms' charges, and gives any maximum of the density on a bond between two like atoms of a non-metal or metalloid to those atoms.", "The values leave out spin–orbit coupling.", "The remaining notes are on the crystal's structure and ground state.", "r²SCAN leaves the 4f electron of trivalent Ce at the Fermi level, which can make an insulator a metal. A partly filled 4f shell has several states in r²SCAN, and a calculation can end in one that is up to 0.1 eV per atom above the lowest.", "Beside the open 4f shell of trivalent Ce, Eu or Yb, the gap in r²SCAN+rVV10 usually opens at the 4f levels, and was 4 to 8 times too narrow in our tests on five oxides.", "r²SCAN+rVV10 can choose the wrong magnetic order, or give one to a crystal that really has none."], "values": {"mean_charges_e": {"Ce": 1.66, "In": 0.55, "Te": -1.1}, "mean_basin_volumes_Å3": {"Ce": 23.2, "In": 30.5, "Te": 44.8}}, "structure": {"cell": {"a": 4.544, "c": 24.043}, "sites": [["Ce", "3a", 0, 0, 0], ["In", "3b", 0, 0, 0.5], ["Te", "6c", 0, 0, 0.257]], "relaxed_in": "r²SCAN+rVV10", "starting_structure": "a calculated one from the Alexandria database"}, "ground_state": {"method": "r²SCAN+rVV10", "program": "our DFT code", "energy_above_hull_meV_per_atom": 57, "magnetic_order": "antiferromagnetic"}, "run_times": {"this_property": ["Our DFT code, r²SCAN+rVV10 single point with Bader charges (8 atoms, 128 k-points, spin-polarised): 84 s on 16 vCPUs (Intel Xeon)."]}}